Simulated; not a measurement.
{"formula": "SmEr3S6", "space_group": "P2_1/m", "property": "phonon spectrum", "method": {"name": "harmonic phonons by finite displacements in r²SCAN", "program": "Our DFT code for the forces and phonopy 4.13 for the interpolation, with our own scripts for the force constants and sums", "known_error": "In our tests of r²SCAN on insulators without moments, the highest optical frequency at Γ, without any longitudinal shift, was typically 1.3% from the measured one (91 crystals) and the entropy at 298 K 1.2% (62), with nine in ten within about 6 and 4%, but one soft polar mode was 30% too low."}, "notes": ["The force constants are from frozen waves at 8 distinct wavevectors, on a superlattice that is at least 7 Å across.", "The LO–TO splitting is from Born charges and ε∞ found by perturbation theory in our DFT code with r²SCAN.", "The optical frequencies at Γ are without the shift of the longitudinal modes.", "On a superlattice under 10 Å across the displacements may be off by 5% or more, since it has few of the long waves on which they rest.", "The sums over the modes are given whether or not the crystal survives to each temperature, and leave out anharmonicity and thermal expansion.", "The sums also lack the part of the 4f electrons that are held in the core.", "An instability between the calculated wavevectors could be missed, as could a weak one to a uniform strain.", "The Debye temperature is that of a Debye spectrum with the same mean frequency, and can lie far from the usual one, which rests on the sound waves.", "The dispersion's lines are in the reciprocal axes of the conventional cell, and run from Γ up to the wave that doubles the primitive cell. A point with * is interpolated, which is least sure for the lowest branches, and can make a real mode imaginary. At ζ = 0 the longitudinal modes have their shift for that direction. On a superlattice under 10 Å across, a low mode with * can be off by half or more, as one was in our test of HfVGe.", "Wavevectors q are in the reciprocal axes of the conventional cell.", "Our tests of these vibrations against measurement had no crystal with a partly filled 4f shell in the core.", "The remaining notes are on the crystal's structure and ground state.", "Sm and Er are calculated as trivalent, with their 4f electrons held in the core, so those moments and levels are left out. Their PAW files are pslibrary's, regenerated with an added f projector that was set by agreement with VASP.", "Sm's empty 4f level may really lie below the conduction band, and narrow the gap.", "The gap in r²SCAN is typically 20 to 30% too narrow, by our tests."], "structure": {"cell": {"a": 10.965, "b": 3.933, "c": 11.23, "beta": 108.84}, "sites": [["Sm", "2e", 0.0475, 0.25, 0.1938], ["Er", "2e", 0.1613, 0.25, 0.5858], ["Er", "2e", 0.4384, 0.25, 0.3324], ["Er", "2e", 0.681, 0.25, 0.0023], ["S", "2e", 0.1159, 0.25, 0.9633], ["S", "2e", 0.3955, 0.25, 0.56], ["S", "2e", 0.4775, 0.25, 0.1122], ["S", "2e", 0.738, 0.25, 0.7733], ["S", "2e", 0.8046, 0.25, 0.2511], ["S", "2e", 0.9183, 0.25, 0.5949]], "relaxed_in": "r²SCAN", "starting_structure": "a calculated one from the Materials Project"}, "values": {"has_imaginary_modes": false, "highest_frequency_cm-1": 358, "optical_frequencies_at_gamma_cm-1": [41, 59, 61, 62, 64, 67, 70, 71, 71, 73, 78, 81, 97, 100, 114, 118, 123, 126, 127, 133, 152, 175, 179, 183, 184, 187, 201, 202, 203, 205, 210, 216, 218, 220, 222, 226, 228, 229, 230, 236, 237, 248, 251, 251, 253, 256, 259, 268, 284, 290, 299, 302, 309, 311, 339, 340, 352], "highest_longitudinal_frequency_at_gamma_cm-1": 358, "frequencies_at_zone_boundary_cm-1": {"q = (1/2, 0, 0)": [27, 34, 34, 41, 57, 57, 58, 61, 68, 70, 72, 73, 75, 76, 77, 90, 96, 97, 123, 124, 132, 133, 142, 145, 174, 175, 184, 190, 195, 196, 200, 200, 211, 216, 218, 219, 219, 224, 228, 230, 233, 235, 237, 243, 248, 250, 253, 260, 260, 272, 274, 289, 295, 301, 304, 308, 323, 340, 346, 351], "q = (0, 0, 1/2)": [35, 35, 35, 40, 46, 58, 65, 69, 70, 72, 72, 74, 75, 78, 79, 81, 88, 95, 116, 121, 137, 139, 141, 143, 175, 179, 183, 189, 196, 198, 203, 208, 210, 211, 216, 218, 222, 224, 227, 228, 229, 231, 240, 247, 247, 251, 253, 253, 268, 269, 281, 285, 294, 299, 301, 304, 326, 337, 352, 355], "q = (1/2, 0, 1/2)": [35, 39, 45, 46, 49, 59, 60, 62, 62, 68, 70, 73, 74, 78, 83, 84, 101, 103, 110, 112, 133, 137, 139, 152, 172, 182, 182, 188, 189, 198, 205, 205, 209, 211, 213, 217, 221, 224, 225, 226, 231, 236, 237, 247, 250, 251, 253, 260, 263, 276, 277, 288, 292, 297, 307, 307, 327, 336, 348, 352], "q = (1/2, 1/2, 1/2)": [67, 67, 73, 73, 73, 73, 79, 79, 84, 84, 88, 88, 97, 97, 102, 102, 116, 116, 133, 133, 139, 139, 158, 158, 173, 173, 195, 195, 207, 207, 213, 213, 215, 215, 218, 218, 226, 226, 237, 237, 242, 242, 250, 250, 255, 255, 270, 270, 271, 271, 278, 278, 289, 289, 308, 308, 310, 310, 323, 323], "q = (0, 1/2, 0)": [68, 68, 74, 74, 75, 75, 78, 78, 85, 85, 86, 86, 94, 94, 99, 99, 117, 117, 134, 134, 148, 148, 150, 150, 173, 173, 193, 193, 208, 208, 211, 211, 219, 219, 222, 222, 226, 226, 235, 235, 240, 240, 247, 247, 256, 256, 264, 264, 272, 272, 285, 285, 290, 290, 304, 304, 313, 313, 322, 322], "q = (0, 1/2, 1/2)": [68, 68, 71, 71, 75, 75, 77, 77, 85, 85, 90, 90, 92, 92, 100, 100, 121, 121, 130, 130, 144, 144, 155, 155, 173, 173, 194, 194, 205, 205, 214, 214, 216, 216, 219, 219, 228, 228, 235, 235, 243, 243, 248, 248, 257, 257, 263, 263, 273, 273, 280, 280, 290, 290, 308, 308, 311, 311, 322, 322], "q = (1/2, 1/2, 0)": [68, 68, 74, 74, 74, 74, 82, 82, 84, 84, 86, 86, 92, 92, 99, 99, 121, 121, 128, 128, 145, 145, 155, 155, 172, 172, 193, 193, 209, 209, 211, 211, 214, 214, 221, 221, 229, 229, 234, 234, 242, 242, 245, 245, 255, 255, 268, 268, 278, 278, 279, 279, 288, 288, 307, 307, 310, 310, 323, 323]}, "dispersion_cm-1": {"(ζ, 0, 0)": {"ζ = 0": [0, 0, 0, 41, 59, 61, 62, 65, 67, 70, 71, 71, 73, 77, 81, 97, 100, 114, 119, 123, 125, 127, 133, 152, 175, 180, 185, 187, 195, 201, 202, 203, 205, 216, 218, 220, 222, 224, 226, 229, 230, 235, 237, 247, 251, 251, 252, 253, 259, 269, 283, 287, 294, 299, 304, 309, 322, 339, 345, 352], "ζ = 1/4*": [16, 19, 37, 39, 53, 57, 58, 59, 68, 72, 73, 74, 75, 77, 82, 91, 98, 106, 121, 123, 130, 132, 135, 151, 173, 179, 184, 188, 195, 198, 199, 202, 208, 216, 218, 219, 221, 223, 229, 230, 232, 235, 235, 245, 248, 250, 253, 258, 259, 268, 280, 288, 294, 301, 303, 308, 323, 339, 345, 351], "ζ = 1/2": [27, 34, 34, 41, 57, 57, 58, 61, 68, 70, 72, 73, 75, 76, 77, 90, 96, 97, 123, 124, 132, 133, 142, 145, 174, 175, 184, 190, 195, 196, 200, 200, 211, 216, 218, 219, 219, 224, 228, 230, 233, 235, 237, 243, 248, 250, 253, 260, 260, 272, 274, 289, 295, 301, 304, 308, 323, 340, 346, 351]}, "(0, ζ, 0)": {"ζ = 0": [0, 0, 0, 41, 59, 61, 62, 64, 67, 70, 71, 71, 73, 77, 81, 97, 100, 114, 118, 123, 125, 127, 133, 152, 175, 179, 183, 186, 201, 202, 203, 205, 210, 216, 218, 220, 221, 226, 228, 229, 229, 236, 237, 247, 247, 251, 253, 256, 259, 269, 284, 290, 299, 302, 309, 311, 311, 339, 340, 352], "ζ = 1/4*": [46, 48, 64, 65, 70, 71, 79, 80, 85, 89, 90, 92, 95, 95, 101, 101, 112, 112, 121, 122, 125, 133, 134, 138, 170, 177, 188, 193, 197, 209, 210, 214, 216, 217, 223, 223, 225, 228, 230, 232, 232, 241, 244, 246, 252, 259, 259, 261, 272, 272, 274, 288, 289, 297, 301, 304, 309, 326, 328, 334], "ζ = 1/2": [68, 68, 74, 74, 75, 75, 78, 78, 85, 85, 86, 86, 94, 94, 99, 99, 117, 117, 134, 134, 148, 148, 150, 150, 173, 173, 193, 193, 208, 208, 211, 211, 219, 219, 222, 222, 226, 226, 235, 235, 240, 240, 247, 247, 256, 256, 264, 264, 272, 272, 285, 285, 290, 290, 304, 304, 313, 313, 322, 322]}, "(0, 0, ζ)": {"ζ = 0": [0, 0, 0, 41, 59, 61, 62, 65, 67, 70, 71, 71, 73, 77, 81, 97, 100, 114, 118, 123, 126, 127, 134, 152, 175, 180, 185, 187, 196, 201, 202, 205, 208, 216, 218, 219, 220, 222, 226, 229, 230, 232, 237, 247, 251, 251, 253, 255, 259, 269, 284, 288, 293, 299, 303, 309, 316, 339, 352, 358], "ζ = 1/4*": [19, 20, 38, 40, 52, 53, 60, 66, 66, 71, 72, 73, 78, 78, 82, 91, 97, 104, 115, 121, 129, 133, 141, 149, 175, 179, 184, 188, 196, 199, 202, 208, 208, 214, 216, 220, 220, 223, 227, 228, 230, 231, 239, 247, 249, 251, 253, 253, 264, 269, 282, 287, 293, 299, 303, 304, 322, 338, 352, 357], "ζ = 1/2": [35, 35, 35, 40, 46, 58, 65, 69, 70, 72, 72, 74, 75, 78, 79, 81, 88, 95, 116, 121, 137, 139, 141, 143, 175, 179, 183, 189, 196, 198, 203, 208, 210, 211, 216, 218, 222, 224, 227, 228, 229, 231, 240, 247, 247, 251, 253, 253, 268, 269, 281, 285, 294, 299, 301, 304, 326, 337, 352, 355]}}, "density_of_states": {"bin_width_cm-1": 20, "percent_of_modes": [0, 1, 3, 12, 9, 6, 6, 3, 3, 5, 10, 12, 8, 7, 6, 5, 4, 1]}, "mean_frequency_cm-1": 186, "mean_frequency_by_element_cm-1": {"Sm": 106, "Er": 107, "S": 239}, "debye_temperature_of_the_mean_frequency_K": 357, "widest_gap_cm-1": 11, "branch_groups": [{"branches": 24, "range_cm-1": [0, 158], "kinetic_energy_percent": {"Er": 67, "Sm": 23}}, {"branches": 36, "range_cm-1": [169, 358], "kinetic_energy_percent": {"S": 94}}], "zero_point_energy_meV_per_atom": 34.6, "vibrational_free_energy_meV_per_atom": {"50 K": 34, "100 K": 30, "200 K": 13, "298 K": -16, "600 K": -145, "1000 K": -375}, "vibrational_entropy_J_per_K_mol_atoms": {"50 K": 3.5, "100 K": 10.6, "200 K": 23.1, "298 K": 32.0, "600 K": 48.7, "1000 K": 61.3}, "isochoric_heat_capacity_J_per_K_mol_atoms": {"50 K": 6.6, "100 K": 14.4, "200 K": 21.1, "298 K": 23.1, "600 K": 24.5, "1000 K": 24.8}, "isochoric_specific_heat_at_298_K_J_per_g_K": 0.273, "mean_on_site_force_constant_N_per_m": {"Sm": 115, "Er": 142, "S": 114}, "rms_displacement_along_one_axis_at_298_K_Å": {"Sm": 0.081, "Er": 0.084, "S": 0.085}, "rms_displacement_along_one_axis_at_0_K_Å": {"Sm": 0.035, "Er": 0.034, "S": 0.05}, "rms_displacement_by_axis_at_298_K_Å": {"Sm": {"a": 0.082, "b": 0.077, "c": 0.085}, "Er": {"a": 0.088, "b": 0.081, "c": 0.083}, "S": {"a": 0.085, "b": 0.086, "c": 0.084}}}, "ground_state": {"method": "r²SCAN", "program": "our DFT code", "energy_above_hull_meV_per_atom": 0, "magnetic_order_without_4f_moments": "none"}, "notes_on_the_results": {"notes": ["The zone's boundary is listed only where a wave doubles the cell. The softest mode there has 57% of its kinetic energy on Er, 22% on Sm and 21% on S, and moves the atoms mostly along b."]}, "run_times": {"this_property": ["Our DFT code, r²SCAN single point, 161 runs: from 14 s (20 atoms, 64 k-points) to 80 s (40 atoms, 32 k-points) on 16 vCPUs, summing to 1.8 h.", "Our DFT code, r²SCAN DFPT permittivity and Born charges with their ground state (20 atoms, 48 k-points, 336-point k-mesh for the field's response in a reduced basis): 8.6 min on 16 vCPUs (AMD EPYC).", "phonopy, phonon spectrum and thermal properties from given force constants (20 atoms): 5 s on 4 vCPUs (AMD EPYC).", "phonopy, phonon density of states from given force constants (20 atoms): 3 s on 4 vCPUs (AMD EPYC).", "phonopy, phonon dispersion from given force constants (20 atoms): 2 s on 4 vCPUs (AMD EPYC).", "Together these used 32 vCPU-hours."]}}